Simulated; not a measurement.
{"material": "amorphous Zr₅₄Ca₄₆", "nominal_atomic_percent": {"Ca": 46.0, "Zr": 54.0}, "how_its_cells_were_made": "The learned potential PET-MAD-S 1.6 cooled 6 melts of about 100 atoms (starting temperature 2100 to 2300 K) at 23 to 26 K/ps, with its pressure corrected to DFT's, to 45% of their starting temperature, and then to 300 K in a few ps. VASP, in r²SCAN at one k-point, without spin, then relaxed each glass's atoms and volume at 0 K. So fast a quench leaves more disorder than a real glass has, and the composition may really crystallise or unmix.", "caution": "Some of these results are doubtful; see the notes after them.", "cell": "Number 4 of 6. One cell's values scatter about the glass's.", "atoms_in_the_cell": {"Ca": 46, "Zr": 54}, "structure": {"method": "A learned potential's quench, relaxed in r²SCAN by VASP.", "cubic_cell_side_angstrom": 14.735, "positions_angstrom": {"Ca": [[8.06, 4.13, 3.9], [2.55, 6.65, 8.01], [0.37, 13.88, 2.09], [10.55, 1.23, 4.82], [10.39, 2.6, 12.8], [12.3, 3.87, 9.52], [11.71, 4.7, 5.95], [9.59, 14.56, 1.58], [14.3, 7.84, 7.02], [8.52, 7.61, 5.65], [6.16, 9.97, 6.87], [0.39, 10.77, 4.14], [6.16, 11.09, 3.21], [7.16, 2.67, 11.41], [0.52, 4.01, 7.15], [4.43, 4.08, 9.58], [8.31, 4.98, 8.26], [13.57, 8.84, 1.13], [6.32, 2.04, 7.33], [14.36, 2.13, 4.05], [3.66, 1.22, 1.6], [11.85, 8.34, 4.53], [9.48, 11.83, 4.51], [3.91, 4.96, 2.3], [9.81, 1.51, 8.61], [6.66, 0.31, 3.98], [11.37, 5.49, 2.0], [10.03, 5.99, 11.29], [8.29, 5.76, 14.57], [12.37, 1.87, 0.94], [9.45, 9.08, 1.88], [3.27, 2.29, 5.16], [4.34, 4.25, 13.33], [12.1, 12.04, 2.28], [2.81, 9.64, 1.46], [5.25, 5.55, 5.91], [3.21, 8.54, 5.0], [7.45, 13.36, 7.22], [0.94, 4.7, 10.91], [1.59, 7.01, 14.0], [0.41, 6.04, 3.5], [7.04, 2.43, 0.73], [13.01, 5.49, 13.36], [6.23, 7.63, 2.33], [0.98, 3.25, 0.24], [3.38, 13.02, 3.83]], "Zr": [[3.77, 7.24, 11.12], [11.09, 7.58, 8.28], [1.46, 14.64, 13.91], [7.83, 14.58, 13.51], [5.61, 10.45, 14.57], [12.18, 0.1, 10.58], [12.5, 11.04, 6.26], [1.16, 14.18, 6.38], [10.52, 12.37, 9.81], [6.7, 6.61, 11.57], [13.48, 9.11, 12.51], [10.86, 8.12, 13.86], [3.04, 9.69, 9.24], [7.9, 11.12, 9.54], [13.59, 13.19, 8.47], [10.84, 13.38, 7.13], [10.43, 14.03, 12.85], [14.61, 1.49, 9.43], [0.62, 11.61, 13.89], [2.43, 1.65, 11.5], [11.35, 10.99, 13.92], [4.2, 14.16, 7.07], [13.21, 1.19, 7.08], [12.91, 10.03, 9.14], [3.0, 9.85, 12.57], [4.89, 0.17, 10.15], [3.17, 12.83, 11.95], [5.66, 7.43, 8.93], [8.49, 11.84, 0.29], [5.12, 7.77, 13.73], [8.0, 8.91, 13.32], [10.69, 9.3, 10.93], [4.94, 12.0, 9.43], [4.76, 0.49, 13.24], [8.33, 8.15, 9.26], [9.97, 10.21, 7.59], [0.59, 11.04, 7.42], [13.2, 13.8, 13.83], [13.92, 1.83, 12.42], [12.6, 11.92, 11.63], [3.18, 11.52, 6.75], [0.36, 14.14, 11.35], [6.1, 13.47, 0.76], [6.04, 12.54, 12.4], [0.92, 8.3, 10.63], [2.64, 1.49, 8.39], [8.06, 14.07, 10.59], [8.87, 11.55, 12.21], [3.44, 12.84, 0.23], [2.15, 13.34, 9.04], [13.05, 7.16, 10.19], [0.77, 11.29, 10.69], [13.13, 13.7, 5.28], [5.85, 9.53, 11.26]]}}, "density": {"method": "The volume that VASP's r²SCAN gave after the learned potential's quench.", "known_error": "Against 31 measured amorphous metals it was 3% high on average, and its root-mean-square error in a change was 9%.", "g_per_cm3": 3.51}, "resistivity": {"method": "Calculated by the Kubo–Greenwood formula, in r²SCAN without spin, by our plane-wave PAW DFT code, at 500 eV on a shifted 3×3×3 mesh. The formula's delta function is broadened to a half-width of 0.1 eV at 1/e of its height. The conductivity is averaged over the axes. The structure is VASP's relaxed one, with no thermal motion, so the temperature enters only by the Fermi function. Spin–orbit coupling, localisation beyond the cell, and a real sample's impurities, voids and surfaces are left out.", "known_error": "It narrowly missed our bar on 93 measured amorphous metals with under 40% of Mn, Fe and Co. It was about 10% low on average, and the root-mean-square error of the logarithm was 26% (32% among films), against 53% for one constant. By a split made afterwards, the 71 that are based on transition metals give 21% against 28%, with 83% of clearly different pairs in the right order, where our bar is 85%. All ten that measure over 300 µΩ cm came out at 0.4 to 0.7 of that. Only one of the 93 held nitrogen, and none was a boride or phosphide of an early transition metal.", "at_300_k_microohm_cm": 184.0, "at_other_broadenings_microohm_cm": {"0.05 eV": 188.0, "0.2 eV": 181.0, "0.4 eV": 183.0}, "notes_on_the_results": {"cautions": ["Among the checked alloys that were calculated at 100 to 200 µΩ cm, one constant did as well as this method (22%), so a small difference from another such alloy may not be real."]}}, "density_of_states": {"method": "Our sums over the same levels, in r²SCAN without spin, by our plane-wave PAW DFT code, each broadened by exp(−x²/s²) with s = 0.15 eV, and counting both spins.", "known_error": "It wasn't checked against measurements. A measured Sommerfeld coefficient is larger than the bare one, by the electrons' coupling to vibrations and spins.", "at_the_fermi_level_per_ev_and_atom": 1.1}, "notes_on_the_results": {"caution": ["Some or all of this alloy's cells have partly unmixed, into domains about as wide as a cell. So the values can depend on the cell's size, and needn't be a uniform glass's."]}, "run_times": ["r²SCAN ground state and Kubo–Greenwood sums in our DFT code (100 atoms): 507 s on 16 vCPUs (AMD EPYC)."]}